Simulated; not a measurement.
{"formula": "Rb2AlBr5", "space_group": "I4mm", "property": "refractive index and optical absorption", "method": {"name": "r²SCAN+rVV10 by independent particles, moved to HSE06's gap, without excitons, local fields, phonons or spin–orbit coupling", "program": "dft", "known_error": "In our tests on 54 crystals with direct gaps over 1.2 eV, it missed the refractive index measured below the gap by 3% on average, while Abbe numbers were about a quarter too high, and absorption near the edge was often only half the measured."}, "notes": ["The onsets rest on HSE06's gap, which is too narrow in such halides, and leave out excitons, which lower a real edge and so take back part of that error. In our tests on five, that gap lay from 1.5 eV under the measured edge of absorption to 0.3 above it.", "The remaining notes are on the crystal's structure and ground state.", "The gap of a halide in r²SCAN+rVV10 is typically 25 to 35% too narrow, by our tests."], "structure": {"cell": {"a": 7.635, "c": 9.621}, "sites": [["Rb", "4b", 0, 0.5, 0], ["Al", "2a", 0, 0, 0.2027], ["Br", "2a", 0, 0, 0.962], ["Br", "8c", 0.2231, 0.2231, 0.2548]], "relaxed_in": "r²SCAN+rVV10", "starting_structure": "a calculated one from the Alexandria database"}, "values": {"refractive_index_at_long_wavelengths": 1.71, "electronic_permittivity": 2.92, "refractive_index_at_589_nm": 1.74, "refractive_index_at_589_nm_by_polarisation": {"across c": 1.75, "along c": 1.71}, "birefringence_at_long_wavelengths": 0.038, "birefringence_at_589_nm": 0.043, "abbe_number": 36, "onset_of_direct_absorption_at_1_per_μm_eV": 4.86, "onset_above_band_gap_eV": 0.43, "onset_of_direct_absorption_at_10_per_μm_eV": 5.85, "direct_absorption_at_589_nm_per_μm": 0, "efficiency_of_an_ideal_solar_cell_0.5_μm_thick_by_direct_absorption_percent": 0.0}, "ground_state": {"method": "r²SCAN+rVV10", "program": "dft", "energy_above_hull_meV_per_atom": 42, "magnetic_order": "none"}, "notes_on_the_results": {"notes": ["Every transition is moved up by 0.68 eV, which makes the least direct gap 4.43 eV, as in HSE06. That is also its band gap.", "The transition across r²SCAN+rVV10's least direct gap, at Γ, is forbidden or nearly so: its Kane energy 2|p|²/m is under 0.01 eV. The first transition at that point whose mean Kane energy is 1 eV or more lies 0.25 eV higher.", "Direct absorption that is under 1 per μm, but can still matter in a thick piece, begins at the least direct gap of 4.43 eV.", "Some polarisation reaches 1 per μm at 4.75 eV, and at 5.31 eV all of them do, a spread of 0.56 eV. By axis, it is first reached at 4.75 eV across c and 5.31 eV along c.", "Up to 11 eV, the mean ε₂, smoothed by 0.1 eV, has peaks of 0.94 at 6.1 eV, 5.9 at 8.5 eV and 4.0 at 10.4 eV."]}, "run_times": {"this_property": ["HSE06 single point with band energies (8 atoms, 16 k-points, bands at 1 k-point): 10 s on 16 vCPUs (Intel Xeon).", "r²SCAN+rVV10 single point with independent-particle optics (8 atoms, 75 k-points, 77 bands, k·p interpolation between the k-points): 48 s on 4 vCPUs (Intel Xeon).", "r²SCAN+rVV10 single point with independent-particle optics (8 atoms, 75 k-points, 1 k-point for the optics, 23 empty bands): 32 s on 4 vCPUs (Intel Xeon).", "Together these used 8.0 vCPU-minutes."]}}